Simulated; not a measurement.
{"formula": "Ca3Ni2V3O12", "space_group": "I-42d", "property": "Bader charges", "method": {"name": "r²SCAN+U (U = 2.4 eV on Ni and 1 eV on V), with Bader's analysis of the density", "program": "our DFT code", "known_error": "In our tests on over 100 crystals, our DFT code's and VASP's mean charges of an element differed by 0.01 e in the median, and by about 0.3 e at most, in perchlorates, where our DFT code's match a calculation with all the electrons."}, "notes": ["Sites are numbered by element in the order of the structure's list, and are given only where an element's atoms differ by 0.05 e or more.", "A Bader charge is not an oxidation state: in a salt it's usually smaller, and in an alloy it also counts how the atoms share the space.", "Our own script averages the atoms' charges, and gives any maximum of the density on a bond between two like atoms of a non-metal or metalloid to those atoms.", "The remaining notes are on the crystal's structure and ground state.", "In our tests on oxides, the gap in r²SCAN with a U missed measured ones by 0.5 eV on average, and was about as often too wide as too narrow.", "r²SCAN+U can choose the wrong magnetic order, or give one to a crystal that really has none.", "With a U, an order of the d orbitals can distort a crystal far more than it really does."], "caution": "The crystal's structure or ground state is in some doubt; see the notes after the results.", "structure": {"cell": {"a": 12.404, "c": 12.338}, "sites": [["Ca", "8c", 0, 0, 0.2481], ["Ca", "8d", 0.1259, 0.25, 0.125], ["Ca", "8d", 0.6267, 0.25, 0.125], ["Ni", "16e", 0.0052, 0.2471, 0.3686], ["V", "4a", 0, 0, 0], ["V", "4b", 0, 0, 0.5], ["V", "8d", 0.3763, 0.25, 0.125], ["V", "8d", 0.8756, 0.25, 0.125], ["O", "16e", 0.0301, 0.6908, 0.0321], ["O", "16e", 0.0368, 0.2017, 0.7225], ["O", "16e", 0.0468, 0.5982, 0.3359], ["O", "16e", 0.0559, 0.0918, 0.4124], ["O", "16e", 0.1519, 0.7092, 0.8277], ["O", "16e", 0.1575, 0.2197, 0.9326]], "relaxed_in": "r²SCAN+U (U = 2.4 eV on Ni and 1 eV on V)", "starting_structure": "a calculated one from the Materials Project"}, "values": {"mean_charges_e": {"Ca": 1.62, "Ni": 1.37, "V": 2.21, "O": -1.19}, "charges_of_unlike_sites_e": {"V1": 2.26, "V2": 2.26, "V3": 2.26, "V4": 2.1, "O1": -1.25, "O2": -1.16, "O3": -1.15, "O4": -1.15, "O5": -1.15, "O6": -1.25}, "mean_basin_volumes_Å3": {"Ca": 11.4, "Ni": 8.8, "V": 7.7, "O": 13.5}}, "ground_state": {"method": "r²SCAN+U", "program": "our DFT code", "energy_above_hull_meV_per_atom": 0, "magnetic_order": "ferrimagnetic", "kind_of_order_is_decided_in_this_method": false}, "notes_on_the_results": {"notes": ["The remaining notes are on the crystal's structure and ground state.", "The crystal's relaxation began in space group Ia-3d with 80 atoms in the primitive cell, and didn't keep that symmetry.", "The lowest calculated mixture of competing phases rests on the fitted energy of Ni, with which that metal's compounds are usually off by 0.1 eV for each of its atoms, and seldom by over 0.3. Alloys and other metal-rich compounds of Ni are left out in r²SCAN+U, and one of them might lower the mixture.", "The magnetic order is undecided, since the states that were compared may fill their orbitals differently.", "Against the structure on which the magnetic orders were first compared, the lowest one's relaxation shifts atoms by up to 0.11 Å."]}, "run_times": {"this_property": ["Our DFT code, r²SCAN+U single point with Bader charges (80 atoms, 45 k-points, spin-polarised): 9.4 min on 16 vCPUs (Intel Xeon)."]}}